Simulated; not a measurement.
{"formula": "Sr4PdIn3", "space_group": "Pmm2", "property": "relaxed structure and formation energy", "method": {"name": "r²SCAN", "program": "dft", "known_error": "On alloys and other crystals with few anions or none in our tests, it missed measured formation enthalpies by 0.05 eV per atom and volumes by 1.5% on average. Its competing phases and elements may have used any of our builds. Put on one zero, their energies agreed within 0.13 meV per atom in nine of ten, but about one magnetic run in fifty ended in another state."}, "notes": ["A learned potential took the relaxation's first steps, and DFT finished it. No distortion of lower symmetry was looked for, except any that an order of spins or orbitals brings, so the crystal may be unstable against one.", "The hull is built from a list of measured and predicted phases of these elements, in the same method. Most of those were relaxed by a learned potential and then loosely by DFT, which in a few left the potential's cell as it was.", "In our tests the cohesive energies of 22 transition metals missed by 0.4 eV per atom on average, and a compound carries its elements' errors in proportion.", "The states at the Fermi level are averaged over about 0.1 eV.", "A label such as Sr1 counts that element's sites, in the structure's order.", "The formation energy is relative to fcc Sr (ferromagnetic in r²SCAN, unlike the real metal; the moments lower that metal by about 8 meV per Sr atom), fcc Pd (ferromagnetic in r²SCAN, unlike the real metal; the moments lower that metal by about 10 meV per Pd atom) and tetragonal In.", "Our list of phases has no other structure of this formula, so none was compared."], "values": {"formation_energy_eV_per_atom": -0.553, "energy_above_hull_meV_per_atom": 35, "cohesive_energy_eV_per_atom": 2.86, "band_gap_eV": 0.0, "states_at_fermi_level_per_eV_per_atom": 0.54, "unenhanced_sommerfeld_coefficient_mJ_per_K2_per_mol_of_atoms": 1.28, "density_g_per_cm3": 4.89, "volume_Å3_per_atom": 34.05, "magnetic_order": "none", "dimensions_of_bonding": 3, "is_polar": true, "nearest_neighbours_Å": {"Pd–In": 2.76, "In–In": 3.01, "Sr–Pd": 3.23, "Sr–In": 3.33}, "neighbours": {"Sr1": "6 In (4 at 3.48 and 2 at 3.60 Å), 1 Pd at 3.57 Å and 4 Sr at 4.18 Å", "Sr2": "7 In (4 at 3.46, 2 at 3.56 and 1 at 3.64 Å) and 6 Sr (4 at 4.30 and 2 at 4.40 Å)", "Sr3": "2 Pd at 3.23 Å, 5 In (4 at 3.46 and 1 at 3.63 Å) and 6 Sr (2 at 4.11 and 4 at 4.30 Å)", "Sr4": "3 In (2 at 3.33 and 1 at 3.48 Å), 4 Pd at 3.50 Å and 6 Sr (2 at 4.11 and 4 at 4.18 Å)", "Pd": "2 In at 2.76 Å (122° apart) and 7 Sr (2 at 3.23, 4 at 3.50 and 1 at 3.57 Å)", "In1": "2 Pd at 2.76 Å (122° apart) and 7 Sr (2 at 3.33, 4 at 3.46 and 1 at 3.64 Å)", "In2 and In3": "2 In at 3.01 Å (107° apart) and 7 Sr at 3.46 to 3.63 Å"}, "lowest_mixture_of_other_formulas": [{"formula": "SrIn", "space_group": "Fdd2", "share_of_atoms": 0.625, "formation_energy_eV_per_atom": -0.564, "structure_is_from": "the Materials Project"}, {"formula": "Sr2Pd2In", "space_group": "C2/c", "share_of_atoms": 0.208, "formation_energy_eV_per_atom": -0.71, "structure_is_from": "the Materials Project"}, {"formula": "Sr5Pd2In", "space_group": "I4/mcm", "share_of_atoms": 0.167, "formation_energy_eV_per_atom": -0.525, "structure_is_from": "Alexandria"}], "energy_above_that_mixture_meV_per_atom": 35}, "structure": {"cell": {"a": 4.611, "b": 4.83, "c": 12.228}, "sites": [["Sr", "1a", 0, 0, 0], ["Sr", "1b", 0, 0.5, 0.3012], ["Sr", "1c", 0.5, 0, 0.5234], ["Sr", "1d", 0.5, 0.5, 0.795], ["Pd", "1a", 0, 0, 0.708], ["In", "1b", 0, 0.5, 0.5986], ["In", "1c", 0.5, 0, 0.2262], ["In", "1d", 0.5, 0.5, 0.0793]], "relaxed_in": "r²SCAN", "before_relaxation": {"source": "a calculated one from the Alexandria database", "space_group": "Pmm2", "cell": {"a": 4.579, "b": 4.881, "c": 12.267}, "sites": [["Sr", "1a", 0, 0, 0], ["Sr", "1b", 0, 0.5, 0.3051], ["Sr", "1c", 0.5, 0, 0.5256], ["Sr", "1d", 0.5, 0.5, 0.7978], ["Pd", "1a", 0, 0, 0.7141], ["In", "1b", 0, 0.5, 0.5987], ["In", "1c", 0.5, 0, 0.2283], ["In", "1d", 0.5, 0.5, 0.0821]]}}, "notes_on_the_results": {"notes": ["No lower state came from starting with parallel or opposed spins."]}, "run_times": {"relaxation_and_ground_state": ["The learned potential PET-MAD, first guess at the structure, which DFT may not use (8 atoms): 11 s on 4 vCPUs (AMD EPYC).", "r²SCAN single point, 8 runs (8 atoms): from 18 s (32 k-points, spin-polarised) to 40 s (120 k-points, spin-polarised, light settings) on 4 vCPUs, summing to 3.6 min.", "r²SCAN single point, 2 runs (16 atoms, 60 k-points, spin-polarised, light settings): 19 to 45 s each on 16 vCPUs (AMD EPYC).", "r²SCAN relaxation, 2 runs (8 atoms, 5 steps): 15 s (128 k-points) and 26 s (336 k-points) on 16 vCPUs (AMD EPYC).", "r²SCAN single point with band energies (8 atoms, 160 k-points, bands at 177 k-points): 17 s on 16 vCPUs (AMD EPYC).", "Together these used 48 vCPU-minutes."]}}